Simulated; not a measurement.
{"formula": "Cu2Mn3O8", "space_group": "C2/m", "property": "orbital make-up of the electronic states", "method": {"name": "r²SCAN+U (U = 1.7 eV on Mn), with Löwdin's projections of the states", "program": "our DFT code", "known_error": "In our tests on eleven compounds of Cr to Ni, VASP's U, which acts on other orbitals than our DFT code's, gave the d states 1 to 9 points more of the valence edge, in one made the lowest empty state another band's, and moved the d states' centre up by up to 0.4 eV and the anion's p down by up to 0.6 in the five where those were compared, while another choice of orbitals often changes a share by 10 to 60% of itself."}, "notes": ["Our DFT code projects the states on free atoms' orbitals, made orthogonal by Löwdin's method, and our own script averages over energy, so counts and shares are approximate.", "A shell's centre is the mean energy of the middle 80% of its filled states, over all its element's atoms, and its marks are the means around their 10% and 90% points. Its count includes its share of the bonds, so a formally empty shell has one too.", "What a shell has below the lowest energy that is counted, as in the 2s bands of N, O and F, is left out, so its count can be short.", "Energies are from the valence-band top, and states are counted down to −12 eV. A shell may have gaps between its marks, so its centre is a mean and needn't be a level. Weight in a distant band can pull a mark far out, and the centre too.", "The U lowers the filled states of the shell that it acts on and raises the empty ones, so these figures depend on its size.", "The shares of the highest filled and the lowest empty state are means over any states that are degenerate with them. Those within 0.3 eV can differ, since a flatter band nearby can outweigh that state.", "The rest of the states lies in shells that aren't named, such as most elements' outer s, or in no orbital, as between the atoms. Most metals' empty p shells aren't projected on, so their neighbours' counts and shares take in part of that weight.", "The remaining notes are on the crystal's structure and ground state.", "r²SCAN binds monovalent Cu in oxides too weakly against divalent Cu and the metal, by about 0.1 eV for each Cu atom in our test against measurement. So it makes Cu₂O unstable against CuO and Cu, though the real one is stable.", "r²SCAN+U can choose the wrong magnetic order, or give one to a crystal that really has none."], "caution": "The crystal's structure or ground state is in some doubt; see the notes after the results.", "values": {"filled_shells": {"Cu 3d": {"electrons_per_atom": 9.2, "centre_eV": -2.28, "lower_mark_eV": -5.0, "upper_mark_eV": -0.7}, "Mn 3d": {"electrons_per_atom": 4.8, "centre_eV": -4.43, "lower_mark_eV": -6.7, "upper_mark_eV": -1.8}, "O 2p": {"electrons_per_atom": 5.0, "centre_eV": -3.81, "lower_mark_eV": -6.3, "upper_mark_eV": -1.1}}, "shares_within_0.3_eV_of_the_valence_band_top_percent": {"Cu 3d": 48, "O 2p": 41, "Mn 3d": 8, "the rest": 3}, "shares_within_0.3_eV_of_the_conduction_band_bottom_percent": {"Cu 3d": 54, "O 2p": 30, "Mn 3d": 11, "the rest": 4}, "shares_of_the_highest_filled_state_percent": {"O 2p": 46, "Cu 3d": 40, "Mn 3d": 10, "the rest": 4}, "shares_of_the_lowest_empty_state_percent": {"Cu 3d": 59, "O 2p": 25, "Mn 3d": 10, "the rest": 7}}, "structure": {"cell": {"a": 9.599, "b": 5.636, "c": 4.934, "beta": 100.83}, "sites": [["Cu", "4i", 0.2825, 0, 0.9331], ["Mn", "2a", 0, 0, 0], ["Mn", "4h", 0, 0.258, 0.5], ["O", "4i", 0.1006, 0, 0.362], ["O", "4i", 0.3973, 0, 0.6155], ["O", "8j", 0.1193, 0.2283, 0.8639]], "relaxed_in": "r²SCAN+U (U = 1.7 eV on Mn)", "starting_structure": "a measured one from the Crystallography Open Database"}, "ground_state": {"method": "r²SCAN+U", "program": "our DFT code", "energy_above_hull_meV_per_atom": 12, "magnetic_order": "antiferromagnetic", "kind_of_order_is_decided_in_this_method": false}, "notes_on_the_results": {"notes": ["The remaining notes are on the crystal's structure and ground state.", "The magnetic order is undecided, since the states that were compared may fill their orbitals differently.", "The crystal has moments on Cu, which has no U, and in our tests on such compounds the gap in r²SCAN+U was typically a third of HSE06's."]}, "run_times": {"this_property": ["Our DFT code, r²SCAN+U single point with density of states (26 atoms, 90 k-points, 720-point k-mesh for the density of states, spin-polarised): 2.6 min on 16 vCPUs (Intel Xeon)."]}}